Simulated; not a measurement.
{"formula": "Sr2CuO2Br", "space_group": "R-3m", "property": "point defect", "of": {"defect": "Li on Sr's site"}, "method": {"name": "HSE06 supercell at one k-point, with the atoms held where r²SCAN left them after a search in PBEsol, and corrected for its size", "program": "VASP 6.6.1, with our DFT code for the band gap and the permittivities, and pydefect 0.10.1 for the correction"}, "notes": ["Charges from +1 to −1 were calculated, in a supercell of 48 atoms whose images lie 10.7 Å apart. There, at one mean-value k-point, away from Γ, VASP relaxed seven defect structures with PBEsol, and then, with r²SCAN, the best at each charge that the defect held. A relaxation stops, often at its first step in the second functional, once it is predicted to gain under 4 meV more in the first or 8 meV in the second, and that gain is counted. One that runs out of steps may have up to 50 meV left. The size correction (after Kumagai and Oba) uses a static permittivity of 7.4.", "The remaining notes are on the crystal's structure and ground state.", "r²SCAN puts Cu's and Ag's filled d levels too high, so such a compound's gap is typically 0.8 to 1.5 eV too narrow, and can close."], "caution": "Some of these results are doubtful; see the notes after them.", "values": {"stable_charges": null, "transition_levels": null}, "structure": {"cell": {"a": 4.043, "c": 28.322}, "sites": [["Sr", "6c", 0, 0, 0.2475], ["Cu", "3a", 0, 0, 0], ["O", "6c", 0, 0, 0.0633], ["Br", "3b", 0, 0, 0.5]], "relaxed_in": "r²SCAN", "starting_structure": "a measured one from the Crystallography Open Database"}, "ground_state": {"method": "r²SCAN", "program": "our DFT code", "energy_above_hull_meV_per_atom": 0, "magnetic_order": "none"}, "notes_on_the_results": {"notes": ["VASP then ran HSE06 on three of the defect's structures and on the perfect cell, with the atoms held. Those are the states that were stable in r²SCAN or might become so, and the hybrid hasn't tested any other charge. The valence-band top is the perfect cell's highest level, moved by r²SCAN's step from its k-point to the true top, and the gap of 4.2 eV is HSE06's by our DFT code.", "Its levels in HSE06 aren't settled, since not every run finished soundly.", "Counting from the valence-band top, the study from r²SCAN's energies, in the same gap, has (0/−1) at 1.39 eV.", "These further numbers aren't settled. By HSE06's own states, at 0 and −1, (0/−1) lies 1.14 eV above the valence-band top."], "on_the_method": {"known_error": "Only two deep acceptors' levels were checked, which were 0.06 and 0.13 eV deeper than measured."}}, "run_times": {"this_property": ["Our DFT code, r²SCAN single point (6 atoms, 100 k-points): 4 s on 4 vCPUs (AMD EPYC).", "Our DFT code, HSE06 single point with band energies (6 atoms, 100 k-points, bands at 1 k-point): 21 s on 16 vCPUs (AMD EPYC).", "Our DFT code, r²SCAN single point with band energies (6 atoms, 144 k-points, bands at 4 k-points): 4 s on 4 vCPUs (AMD EPYC).", "Our DFT code, r²SCAN DFPT Γ-point phonons, permittivity and Born charges with their ground state (6 atoms, 121 k-points, further k-points of its own for the field's response): 15 s on 16 vCPUs (AMD EPYC).", "pydefect, finite-size charge corrections, 15 runs: 2 to 3 s each on 4 vCPUs, summing to 37 s.", "Its runs, timed or not, include those on the perfect crystal, and the semilocal search for the defect's structures."]}}